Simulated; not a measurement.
{"formula": "SrFeRhO6", "space_group": "P312", "property": "refractive index and optical absorption", "method": {"name": "r²SCAN+U by independent particles, moved to HSE06's gap, without excitons, local fields, phonons or spin–orbit coupling", "program": "dft", "known_error": "We have no test on magnets, and in our tests on 54 other crystals with direct gaps over 1.2 eV, it missed the refractive index measured below the gap by 3% on average."}, "notes": ["The onsets share the error of HSE06's gap. In our tests on 44 magnetic insulators of 3d metals, HSE06 missed the measured gap, mostly an edge of absorption, by 0.7 eV on average, and was usually too wide.", "The remaining notes are on the crystal's structure and ground state.", "r²SCAN+U can choose the wrong magnetic order, or give one to a crystal that really has none."], "caution": "Some of these results are doubtful; see the notes after them.", "structure": {"cell": {"a": 5.058, "c": 5.317}, "sites": [["Sr", "1a", 0, 0, 0], ["Fe", "1d", "1/3", "2/3", 0.5], ["Rh", "1f", "2/3", "1/3", 0.5], ["O", "6l", 0.0121, 0.3897, 0.6983]], "relaxed_in": "r²SCAN+U (U = 2.5 eV on Fe)", "starting_structure": "a calculated one from the Alexandria database"}, "values": {"refractive_index_at_long_wavelengths": 2.7, "electronic_permittivity": 7.31, "refractive_index_at_589_nm": 3.14, "refractive_index_at_589_nm_by_polarisation": {"across c": 3.25, "along c": 2.91}, "birefringence_at_long_wavelengths": 0.428, "birefringence_at_589_nm": 0.334, "abbe_number": null, "onset_of_direct_absorption_at_1_per_μm_eV": 1.56, "onset_above_band_gap_eV": 0.01, "onset_of_direct_absorption_at_10_per_μm_eV": 1.89, "direct_absorption_at_589_nm_per_μm": 1.4, "efficiency_of_an_ideal_solar_cell_0.5_μm_thick_by_direct_absorption_percent": 28.1}, "ground_state": {"method": "r²SCAN+U", "program": "dft", "energy_above_hull_meV_per_atom": 98, "magnetic_order": "antiferromagnetic"}, "notes_on_the_results": {"notes": ["Every transition is moved up by 1.14 eV, which makes the least direct gap 1.55 eV, as in HSE06. That is also its band gap.", "The transition across r²SCAN+U's least direct gap is forbidden or nearly so: its Kane energy 2|p|²/m is under 0.01 eV. No transition at that point up to 3.0 eV higher has a mean Kane energy of 1 eV.", "Some polarisation reaches 1 per μm at 1.55 eV, and at 1.90 eV all of them do, a spread of 0.35 eV. By axis, it is first reached at 1.55 eV across c and 1.90 eV along c. In between, the strongest absorption falls back to 0.71 per μm, at 1.78 eV.", "Up to 9 eV, the mean ε₂, smoothed by 0.1 eV, has 6 peaks, of which the lowest in energy and the most prominent are 2.2 at 1.9 eV, 9.1 at 3.2 eV, 7.2 at 4.3 eV and 7.6 at 6.4 eV.", "Light of 589 nm lies above the direct gap, so the index there is the real part of a complex one, which we haven't tested and which can change fast with the wavelength. The mean index doesn't rise from 656 nm to 486, where it is 3.46 and 2.98, so it has no Abbe number.", "Sunlight (AM1.5G) offers 27.4 mA/cm² above the band gap of 1.55 eV, of which a film 500 nm thick on a mirror, with no reflection at its front, absorbs 24.5. With only the radiative loss of a perfect absorber with that gap, a film's efficiency would be 28.1%. That is as uncertain as the absorption near the edge.", "The shift exceeds the gap that it corrects, so the strength of the absorption near the edge is uncertain. Where that absorption is strong, the index is uncertain too, even at long wavelengths. In a magnet one shift for all transitions is crude, and those within an ion's own shell, which colour many such crystals, are missing.", "HSE06 can hold up moments and open a false gap in a compound of a 4d or 5d metal that is really a metal, as many ruthenates and molybdates are.", "The remaining notes are on the crystal's structure and ground state.", "The crystal's relaxation began in space group C2 with 9 atoms in the primitive cell, and ended within 0.03 Å of the higher symmetry of space group P312.", "Against the structure on which the magnetic orders were first compared, the lowest one's relaxation strains the crystal by up to 1.6% and shifts atoms by up to 0.07 Å.", "The crystal has moments on Rh, which has no U, and in our tests on such compounds the gap in r²SCAN+U was typically a third of HSE06's.", "The ground state leaves out spin–orbit coupling, which is strong on Rh, and can change or remove the moments, and with them the order and any gap."]}, "run_times": {"this_property": ["HSE06 single point with band energies (18 atoms, 30 k-points, bands at 6 k-points, spin-polarised): 75 s on 16 vCPUs (AMD EPYC).", "r²SCAN+U single point with independent-particle optics, 2 runs (18 atoms, 256 k-points, spin-polarised): 43 s (1 k-point for the optics, 51 empty bands) and 16 min (82 empty bands, k·p interpolation between the k-points) on 16 vCPUs (AMD EPYC).", "Together these used 4.8 vCPU-hours."]}}